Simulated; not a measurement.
{"material": "amorphous Si₀.₆Al₀.₄O₁.₈ on GaN", "family": "amorphous insulators on GaN and silicon carbide", "design": {"channel": "GaN", "host": "Si", "guest": "Al", "share": 0.4, "nitrogen": 0}, "what": "one periodic stack of amorphous Si₀.₆Al₀.₄O₁.₈ and GaN(0001), with two interfaces", "formula": "Al18Ga120H18N120O90Si27", "method": "Quenched from the melt with the learned potential PET-MAD, and partly relaxed in r²SCAN with the channel's inner planes held. The barriers use this stack's line-up, HSE06 edges for the channel, and dielectric-dependent PBE0 edges for the vibrating glass. The channel is two mirrored halves, whose backs are capped with hydrogen and face each other across a gap.", "check_against_measurements": {"summary": "Barriers for holes were compared with 18 photoemission values from three groups, mostly of simple oxides on GaN. A change of insulator within one group's values was 0.63 eV off, against 1.03 eV for predicting no change, but among the metal oxides alone it was hardly better than predicting no change. Barriers for electrons failed the same check (1.6 eV off, no better than no change), and oxynitrides, the interface's own dipole and the other properties are unchecked.", "properties": {"barrier for holes": {"bar": "missed, with an error in a change of 0.63 eV, where 0.5 was allowed and predicting no change gives 1.03", "least_change_taken_as_resolved": "0.65 eV"}}, "failed": {"barrier for electrons": "an error in a change of 1.63 eV, against a bar of 0.50 and 1.60 for predicting no change"}}, "caveats": ["The hybrid's gaps of these glasses can miss those of real films by about 2 eV either way. Silica's is 9.9 eV against a measured 8.9 (Afanas'ev and Stesmans, 2000), and MgO's barriers on GaN are 2.3 eV for holes and 0.1 for electrons, against a measured 1.2 and 2.8 (Supardan and colleagues, 2019)."], "caution": "Some of these results are doubtful; see the notes after them.", "against_photoemission": "This very pair wasn't compared. In the check's SiO₂ on GaN, the barrier for holes is within 0.1 eV of the median of 2 series of measurements (whose values span 1.2 eV). This design may miss by another amount.", "quench_ps": 13.8, "barriers_ev": {"electrons": 4.993, "holes": 0.562}, "r2scan_gap_at_one_k_point_ev": 0.129, "largest_force_left_ev_angstrom": 0.287, "structure_from_learned_potential": {"lattice_angstrom": [[9.567, 5.524, 0.0], [-9.567, 5.524, 0.0], [0.0, 0.0, 47.893]], "sites_fractional": [["Ga", 0.0052, 0.4987, 0.583], ["Ga", 0.1732, 0.8352, 0.5845], ["Ga", 0.0073, 0.0062, 0.5802], ["Ga", 0.1707, 0.3382, 0.5836], ["Ga", 0.3386, 0.6724, 0.5868], ["Ga", 0.3303, 0.1648, 0.5844], ["Ga", 0.507, 0.5079, 0.5847], ["Ga", 0.6676, 0.8472, 0.5868], ["Ga", 0.5013, 0.0062, 0.5866], ["Ga", 0.6745, 0.3325, 0.5884], ["Ga", 0.835, 0.6651, 0.5856], ["Ga", 0.8419, 0.1659, 0.585], ["N", 0.1697, 0.6671, 0.5723], ["N", 0.3358, 0.0024, 0.5703], ["N", 0.1694, 0.1738, 0.5703], ["N", 0.3398, 0.5049, 0.5723], ["N", 0.4995, 0.8396, 0.5721], ["N", 0.5057, 0.3352, 0.575], ["N", 0.6731, 0.6773, 0.5736], ["N", 0.8386, 0.9996, 0.5709], ["N", 0.6737, 0.1682, 0.5737], ["N", 0.8358, 0.4996, 0.5726], ["N", 0.0017, 0.8335, 0.5736], ["N", 0.0059, 0.3368, 0.5698], ["Ga", 0.1679, 0.6666, 0.5314], ["Ga", 0.3343, 0.0001, 0.5308], ["Ga", 0.1678, 0.1686, 0.53], ["Ga", 0.3342, 0.5013, 0.5314], ["Ga", 0.4995, 0.8343, 0.5317], ["Ga", 0.5013, 0.3334, 0.5323], ["Ga", 0.6677, 0.6691, 0.532], ["Ga", 0.8327, 0.9997, 0.5306], ["Ga", 0.6671, 0.1665, 0.5322], ["Ga", 0.8331, 0.4989, 0.5315], ["Ga", 0.0002, 0.8322, 0.5312], ["Ga", 0.0006, 0.3335, 0.5303], ["N", 0.0, 0.5, 0.5182], ["N", 0.1667, 0.8333, 0.5182], ["N", 0.0, 0.0, 0.5182], ["N", 0.1667, 0.3333, 0.5182], ["N", 0.3333, 0.6667, 0.5182], ["N", 0.3333, 0.1667, 0.5182], ["N", 0.5, 0.5, 0.5182], ["N", 0.6667, 0.8333, 0.5182], ["N", 0.5, 0.0, 0.5182], ["N", 0.6667, 0.3333, 0.5182], ["N", 0.8333, 0.6667, 0.5182], ["N", 0.8333, 0.1667, 0.5182], ["Ga", 0.0, 0.5, 0.4774], ["Ga", 0.1667, 0.8333, 0.4774], ["Ga", 0.0, 0.0, 0.4774], ["Ga", 0.1667, 0.3333, 0.4774], ["Ga", 0.3333, 0.6667, 0.4774], ["Ga", 0.3333, 0.1667, 0.4774], ["Ga", 0.5, 0.5, 0.4774], ["Ga", 0.6667, 0.8333, 0.4774], ["Ga", 0.5, 0.0, 0.4774], ["Ga", 0.6667, 0.3333, 0.4774], ["Ga", 0.8333, 0.6667, 0.4774], ["Ga", 0.8333, 0.1667, 0.4774], ["N", 0.1667, 0.6667, 0.464], ["N", 0.3333, 1.0, 0.464], ["N", 0.1667, 0.1667, 0.464], ["N", 0.3333, 0.5, 0.464], ["N", 0.5, 0.8333, 0.464], ["N", 0.5, 0.3333, 0.464], ["N", 0.6667, 0.6667, 0.464], ["N", 0.8333, 1.0, 0.464], ["N", 0.6667, 0.1667, 0.464], ["N", 0.8333, 0.5, 0.464], ["N", 0.0, 0.8333, 0.464], ["N", 1.0, 0.3333, 0.464], ["Ga", 0.1667, 0.6667, 0.4232], ["Ga", 0.3333, 1.0, 0.4232], ["Ga", 0.1667, 0.1667, 0.4232], ["Ga", 0.3333, 0.5, 0.4232], ["Ga", 0.5, 0.8333, 0.4232], ["Ga", 0.5, 0.3333, 0.4232], ["Ga", 0.6667, 0.6667, 0.4232], ["Ga", 0.8333, 1.0, 0.4232], ["Ga", 0.6667, 0.1667, 0.4232], ["Ga", 0.8333, 0.5, 0.4232], ["Ga", 0.0, 0.8333, 0.4232], ["Ga", 1.0, 0.3333, 0.4232], ["N", 0.0, 0.5, 0.4098], ["N", 0.1667, 0.8333, 0.4098], ["N", 0.0, 0.0, 0.4098], ["N", 0.1667, 0.3333, 0.4098], ["N", 0.3333, 0.6667, 0.4098], ["N", 0.3333, 0.1667, 0.4098], ["N", 0.5, 0.5, 0.4098], ["N", 0.6667, 0.8333, 0.4098], ["N", 0.5, 0.0, 0.4098], ["N", 0.6667, 0.3333, 0.4098], ["N", 0.8333, 0.6667, 0.4098], ["N", 0.8333, 0.1667, 0.4098], ["Ga", 0.0, 0.5, 0.3689], ["Ga", 0.1667, 0.8333, 0.3689], ["Ga", 0.0, 0.0, 0.3689], ["Ga", 0.1667, 0.3333, 0.3689], ["Ga", 0.3333, 0.6667, 0.3689], ["Ga", 0.3333, 0.1667, 0.3689], ["Ga", 0.5, 0.5, 0.3689], ["Ga", 0.6667, 0.8333, 0.3689], ["Ga", 0.5, 0.0, 0.3689], ["Ga", 0.6667, 0.3333, 0.3689], ["Ga", 0.8333, 0.6667, 0.3689], ["Ga", 0.8333, 0.1667, 0.3689], ["N", 0.1667, 0.6667, 0.3556], ["N", 0.3333, 1.0, 0.3556], ["N", 0.1667, 0.1667, 0.3556], ["N", 0.3333, 0.5, 0.3556], ["N", 0.5, 0.8333, 0.3556], ["N", 0.5, 0.3333, 0.3556], ["N", 0.6667, 0.6667, 0.3556], ["N", 0.8333, 1.0, 0.3556], ["N", 0.6667, 0.1667, 0.3556], ["N", 0.8333, 0.5, 0.3556], ["N", 0.0, 0.8333, 0.3556], ["N", 1.0, 0.3333, 0.3556], ["H", 0.3333, 1.0, 0.3343], ["H", 0.1667, 0.1667, 0.3343], ["H", 0.3333, 0.5, 0.3343], ["H", 0.5, 0.8333, 0.3343], ["H", 0.6667, 0.6667, 0.3343], ["H", 0.6667, 0.1667, 0.3343], ["H", 0.8333, 0.5, 0.3343], ["H", 0.0, 0.8333, 0.3343], ["H", 1.0, 0.3333, 0.3343], ["Ga", 0.0002, 0.5024, 0.9996], ["Ga", 0.1676, 0.8308, 0.0012], ["Ga", 0.9962, 0.9963, 0.9994], ["Ga", 0.1606, 0.3232, 0.9987], ["Ga", 0.3422, 0.6747, 0.9985], ["Ga", 0.3281, 0.162, 0.0016], ["Ga", 0.4966, 0.5041, 0.9978], ["Ga", 0.6725, 0.8481, 0.0016], ["Ga", 0.5002, 0.0019, 0.0031], ["Ga", 0.6671, 0.3384, 0.0048], ["Ga", 0.8399, 0.6965, 0.9993], ["Ga", 0.8347, 0.1691, 0.9969], ["N", 0.1694, 0.6635, 0.0128], ["N", 0.3331, 0.9989, 0.0143], ["N", 0.1656, 0.1611, 0.0148], ["N", 0.328, 0.4985, 0.0114], ["N", 0.5, 0.8368, 0.016], ["N", 0.4978, 0.3352, 0.0121], ["N", 0.6636, 0.6721, 0.0123], ["N", 0.8418, 0.0123, 0.0142], ["N", 0.6684, 0.1716, 0.0129], ["N", 0.8336, 0.5124, 0.0102], ["N", 0.0094, 0.8381, 0.0158], ["N", 0.9992, 0.3369, 0.0125], ["Ga", 0.168, 0.6661, 0.0539], ["Ga", 0.3326, 0.9993, 0.0549], ["Ga", 0.1655, 0.1653, 0.0547], ["Ga", 0.3318, 0.4997, 0.053], ["Ga", 0.4995, 0.8327, 0.0554], ["Ga", 0.4982, 0.3338, 0.0544], ["Ga", 0.6658, 0.6672, 0.0537], ["Ga", 0.8355, 0.0024, 0.0543], ["Ga", 0.6679, 0.166, 0.0546], ["Ga", 0.8354, 0.5036, 0.0541], ["Ga", 0.0016, 0.8347, 0.0552], ["Ga", 0.0003, 0.3333, 0.0534], ["N", 0.0, 0.5, 0.0676], ["N", 0.1667, 0.8333, 0.0676], ["N", 0.0, 0.0, 0.0676], ["N", 0.1667, 0.3333, 0.0676], ["N", 0.3333, 0.6667, 0.0676], ["N", 0.3333, 0.1667, 0.0676], ["N", 0.5, 0.5, 0.0676], ["N", 0.6667, 0.8333, 0.0676], ["N", 0.5, 0.0, 0.0676], ["N", 0.6667, 0.3333, 0.0676], ["N", 0.8333, 0.6667, 0.0676], ["N", 0.8333, 0.1667, 0.0676], ["Ga", 0.0, 0.5, 0.1085], ["Ga", 0.1667, 0.8333, 0.1085], ["Ga", 0.0, 0.0, 0.1085], ["Ga", 0.1667, 0.3333, 0.1085], ["Ga", 0.3333, 0.6667, 0.1085], ["Ga", 0.3333, 0.1667, 0.1085], ["Ga", 0.5, 0.5, 0.1085], ["Ga", 0.6667, 0.8333, 0.1085], ["Ga", 0.5, 0.0, 0.1085], ["Ga", 0.6667, 0.3333, 0.1085], ["Ga", 0.8333, 0.6667, 0.1085], ["Ga", 0.8333, 0.1667, 0.1085], ["N", 0.1667, 0.6667, 0.1218], ["N", 0.3333, 1.0, 0.1218], ["N", 0.1667, 0.1667, 0.1218], ["N", 0.3333, 0.5, 0.1218], ["N", 0.5, 0.8333, 0.1218], ["N", 0.5, 0.3333, 0.1218], ["N", 0.6667, 0.6667, 0.1218], ["N", 0.8333, 1.0, 0.1218], ["N", 0.6667, 0.1667, 0.1218], ["N", 0.8333, 0.5, 0.1218], ["N", 0.0, 0.8333, 0.1218], ["N", 1.0, 0.3333, 0.1218], ["Ga", 0.1667, 0.6667, 0.1627], ["Ga", 0.3333, 1.0, 0.1627], ["Ga", 0.1667, 0.1667, 0.1627], ["Ga", 0.3333, 0.5, 0.1627], ["Ga", 0.5, 0.8333, 0.1627], ["Ga", 0.5, 0.3333, 0.1627], ["Ga", 0.6667, 0.6667, 0.1627], ["Ga", 0.8333, 1.0, 0.1627], ["Ga", 0.6667, 0.1667, 0.1627], ["Ga", 0.8333, 0.5, 0.1627], ["Ga", 0.0, 0.8333, 0.1627], ["Ga", 1.0, 0.3333, 0.1627], ["N", 0.0, 0.5, 0.1761], ["N", 0.1667, 0.8333, 0.1761], ["N", 0.0, 0.0, 0.1761], ["N", 0.1667, 0.3333, 0.1761], ["N", 0.3333, 0.6667, 0.1761], ["N", 0.3333, 0.1667, 0.1761], ["N", 0.5, 0.5, 0.1761], ["N", 0.6667, 0.8333, 0.1761], ["N", 0.5, 0.0, 0.1761], ["N", 0.6667, 0.3333, 0.1761], ["N", 0.8333, 0.6667, 0.1761], ["N", 0.8333, 0.1667, 0.1761], ["Ga", 0.0, 0.5, 0.2169], ["Ga", 0.1667, 0.8333, 0.2169], ["Ga", 0.0, 0.0, 0.2169], ["Ga", 0.1667, 0.3333, 0.2169], ["Ga", 0.3333, 0.6667, 0.2169], ["Ga", 0.3333, 0.1667, 0.2169], ["Ga", 0.5, 0.5, 0.2169], ["Ga", 0.6667, 0.8333, 0.2169], ["Ga", 0.5, 0.0, 0.2169], ["Ga", 0.6667, 0.3333, 0.2169], ["Ga", 0.8333, 0.6667, 0.2169], ["Ga", 0.8333, 0.1667, 0.2169], ["N", 0.1667, 0.6667, 0.2303], ["N", 0.3333, 1.0, 0.2303], ["N", 0.1667, 0.1667, 0.2303], ["N", 0.3333, 0.5, 0.2303], ["N", 0.5, 0.8333, 0.2303], ["N", 0.5, 0.3333, 0.2303], ["N", 0.6667, 0.6667, 0.2303], ["N", 0.8333, 1.0, 0.2303], ["N", 0.6667, 0.1667, 0.2303], ["N", 0.8333, 0.5, 0.2303], ["N", 0.0, 0.8333, 0.2303], ["N", 1.0, 0.3333, 0.2303], ["H", 0.3333, 1.0, 0.2516], ["H", 0.1667, 0.1667, 0.2516], ["H", 0.3333, 0.5, 0.2516], ["H", 0.5, 0.8333, 0.2516], ["H", 0.6667, 0.6667, 0.2516], ["H", 0.6667, 0.1667, 0.2516], ["H", 0.8333, 0.5, 0.2516], ["H", 0.0, 0.8333, 0.2516], ["H", 1.0, 0.3333, 0.2516], ["O", 0.9321, 0.4654, 0.8117], ["O", 0.6525, 0.5384, 0.6703], ["O", 0.7597, 0.0827, 0.7925], ["O", 0.4414, 0.7083, 0.8504], ["Si", 0.7243, 0.9419, 0.9036], ["O", 0.4043, 0.3237, 0.6593], ["Si", 0.0273, 0.3323, 0.6345], ["O", 0.3468, 0.0278, 0.9144], ["O", 0.4946, 0.5919, 0.9088], ["O", 0.8008, 0.5957, 0.6239], ["Al", 0.6639, 0.6365, 0.8996], ["O", 0.4484, 0.0009, 0.7153], ["O", 0.8658, 0.3216, 0.861], ["O", 0.6705, 0.945, 0.6185], ["Al", 0.9446, 0.2468, 0.8807], ["Si", 0.0664, 0.1103, 0.735], ["Si", 0.7536, 0.6184, 0.839], ["O", 0.3892, 0.7596, 0.7442], ["Si", 0.1758, 0.5253, 0.9143], ["O", 0.3418, 0.5412, 0.6685], ["O", 0.4059, 0.7434, 0.9628], ["O", 0.319, 0.4696, 0.8346], ["Al", 0.5793, 0.0761, 0.8041], ["O", 0.0626, 0.3396, 0.807], ["O", 0.3213, 0.3143, 0.9235], ["Al", 0.6095, 0.1519, 0.7057], ["O", 0.9036, 0.9308, 0.8029], ["Al", 0.9243, 0.8604, 0.9353], ["O", 0.0635, 0.0184, 0.9279], ["O", 0.9564, 0.1025, 0.7575], ["O", 0.6685, 0.8494, 0.7606], ["O", 0.6707, 0.9473, 0.9708], ["Al", 0.4836, 0.6112, 0.8195], ["O", 0.8152, 0.0186, 0.6682], ["O", 0.4799, 0.3955, 0.713], ["O", 0.3122, 0.0667, 0.8589], ["O", 0.562, 0.9527, 0.8282], ["O", 0.6529, 0.4788, 0.9085], ["O", 0.5526, 0.2507, 0.9409], ["O", 0.0218, 0.3739, 0.9154], ["O", 0.0504, 0.1792, 0.7063], ["Si", 0.5134, 0.8082, 0.7689], ["Si", 0.9858, 0.8456, 0.8035], ["O", 0.6247, 0.5922, 0.819], ["O", 0.1247, 0.5735, 0.7154], ["Si", 0.5287, 0.8822, 0.8571], ["O", 0.2513, 0.2006, 0.8204], ["O", 0.4623, 0.077, 0.6209], ["O", 0.2416, 0.1069, 0.6184], ["O", 0.8445, 0.1019, 0.9024], ["Al", 0.2303, 0.5867, 0.7437], ["O", 0.1552, 0.5815, 0.7766], ["Al", 0.3375, 0.3615, 0.733], ["O", 0.1905, 0.3711, 0.6238], ["O", 0.9792, 0.5123, 0.9575], ["O", 0.1478, 0.7946, 0.9639], ["O", 0.1056, 0.2267, 0.9661], ["Si", 0.4149, 0.0988, 0.9437], ["Si", 0.7012, 0.8994, 0.6495], ["O", 0.5936, 0.2803, 0.6806], ["O", 0.3122, 0.7688, 0.6718], ["O", 0.951, 0.5645, 0.672], ["O", 0.6631, 0.8944, 0.8727], ["Si", 0.8038, 0.3131, 0.7354], ["Si", 0.093, 0.5075, 0.8051], ["Al", 0.58, 0.184, 0.6491], ["Al", 0.1856, 0.1745, 0.9411], ["Al", 0.8732, 0.2595, 0.7935], ["O", 0.3067, 0.4867, 0.7425], ["O", 0.8805, 0.8459, 0.9719], ["Al", 0.35, 0.4309, 0.645], ["O", 0.2312, 0.5374, 0.8833], ["O", 0.3639, 0.6814, 0.6236], ["O", 0.0299, 0.9518, 0.7286], ["O", 0.2157, 0.887, 0.7488], ["O", 0.6367, 0.2334, 0.7389], ["Al", 0.3795, 0.9195, 0.7472], ["O", 0.7895, 0.3524, 0.9173], ["O", 0.9358, 0.1896, 0.6173], ["O", 0.5771, 0.0564, 0.6706], ["O", 0.1481, 0.934, 0.8141], ["O", 0.0777, 0.2543, 0.8616], ["Al", 0.821, 0.9782, 0.7778], ["Si", 0.9, 0.3566, 0.9388], ["Si", 0.6795, 0.6179, 0.6412], ["O", 0.9754, 0.7813, 0.7721], ["O", 0.269, 0.5085, 0.9374], ["O", 0.429, 0.0987, 0.8095], ["Si", 0.4012, 0.4782, 0.932], ["O", 0.5015, 0.9548, 0.7744], ["Si", 0.2897, 0.006, 0.6335], ["O", 0.8489, 0.4557, 0.7192], ["O", 0.7424, 0.4676, 0.8459], ["O", 0.7371, 0.683, 0.8675], ["O", 0.9363, 0.7078, 0.9295], ["Si", 0.2813, 0.5751, 0.8521], ["O", 0.8394, 0.2402, 0.9619], ["O", 0.3034, 0.1205, 0.9627], ["O", 0.9916, 0.3174, 0.6661], ["O", 0.1452, 0.6528, 0.9184], ["O", 0.5237, 0.5344, 0.624], ["O", 0.4407, 0.9332, 0.8759], ["O", 0.7096, 0.3263, 0.6282], ["Si", 0.8103, 0.3774, 0.836], ["O", 0.1972, 0.849, 0.6219], ["Si", 0.054, 0.6794, 0.9415], ["O", 0.555, 0.7928, 0.6642], ["Si", 0.6346, 0.3296, 0.9115], ["O", 0.4914, 0.5053, 0.9605], ["Al", 0.8668, 0.4869, 0.6424], ["O", 0.904, 0.7132, 0.8245], ["O", 0.4712, 0.0034, 0.9612], ["O", 0.718, 0.2516, 0.814], ["Si", 0.5273, 0.385, 0.6828], ["Si", 0.4127, 0.0624, 0.8822], ["O", 0.2293, 0.1969, 0.7441], ["O", 0.5565, 0.2145, 0.8867], ["O", 0.7949, 0.2007, 0.709], ["O", 0.7692, 0.8259, 0.9155], ["Al", 0.3968, 0.9383, 0.6817], ["Al", 0.9125, 0.1696, 0.6886], ["O", 0.752, 0.7849, 0.6387], ["Si", 0.289, 0.0775, 0.8243], ["O", 0.4516, 0.6924, 0.7929], ["Al", 0.1654, 0.286, 0.8304], ["O", 0.3168, 0.0235, 0.6659], ["O", 0.9012, 0.3324, 0.7609], ["Si", 0.388, 0.6955, 0.6574], ["O", 0.1769, 0.5975, 0.8328], ["O", 0.9939, 0.4589, 0.622], ["Si", 0.0553, 0.834, 0.7423], ["O", 0.5833, 0.9151, 0.9208], ["Si", 0.5305, 0.8901, 0.9523], ["Si", 0.9899, 0.5805, 0.7055], ["O", 0.9987, 0.7209, 0.7173]]}, "structure_after_r2scan": {"lattice_angstrom": [[9.567, 5.524, 0.0], [-9.567, 5.524, 0.0], [0.0, 0.0, 47.893]], "sites_fractional": [["Ga", 0.0018, 0.4954, 0.5843], ["Ga", 0.1692, 0.8316, 0.5847], ["Ga", 0.0064, 0.0054, 0.5823], ["Ga", 0.1679, 0.3364, 0.5839], ["Ga", 0.3356, 0.67, 0.5871], ["Ga", 0.326, 0.1608, 0.5848], ["Ga", 0.5026, 0.5044, 0.5854], ["Ga", 0.6642, 0.8441, 0.587], ["Ga", 0.4972, 0.0031, 0.5874], ["Ga", 0.6699, 0.3289, 0.5893], ["Ga", 0.8307, 0.6618, 0.5867], ["Ga", 0.8383, 0.1631, 0.5852], ["N", 0.166, 0.6633, 0.5725], ["N", 0.3329, 0.9996, 0.5705], ["N", 0.1668, 0.1722, 0.5704], ["N", 0.337, 0.5028, 0.5723], ["N", 0.4964, 0.8374, 0.5722], ["N", 0.5021, 0.3321, 0.5753], ["N", 0.6695, 0.6737, 0.5741], ["N", 0.8366, 0.9974, 0.5714], ["N", 0.6696, 0.1656, 0.5741], ["N", 0.8325, 0.4966, 0.5733], ["N", 0.9976, 0.831, 0.574], ["N", 0.0027, 0.3344, 0.5703], ["Ga", 0.1672, 0.6659, 0.5317], ["Ga", 0.3341, 0.9998, 0.531], ["Ga", 0.1671, 0.1681, 0.5303], ["Ga", 0.3339, 0.5011, 0.5316], ["Ga", 0.499, 0.8342, 0.532], ["Ga", 0.5008, 0.3329, 0.5326], ["Ga", 0.6674, 0.6688, 0.5323], ["Ga", 0.833, 0.9995, 0.5311], ["Ga", 0.6665, 0.1662, 0.5325], ["Ga", 0.8329, 0.4987, 0.532], ["Ga", 0.9996, 0.8323, 0.5317], ["Ga", 0.0005, 0.3335, 0.5306], ["N", 0.0, 0.5, 0.5182], ["N", 0.1667, 0.8333, 0.5182], ["N", 0.0, 0.0, 0.5182], ["N", 0.1667, 0.3333, 0.5182], ["N", 0.3333, 0.6667, 0.5182], ["N", 0.3333, 0.1667, 0.5182], ["N", 0.5, 0.5, 0.5182], ["N", 0.6667, 0.8333, 0.5182], ["N", 0.5, 0.0, 0.5182], ["N", 0.6667, 0.3333, 0.5182], ["N", 0.8333, 0.6667, 0.5182], ["N", 0.8333, 0.1667, 0.5182], ["Ga", 0.0, 0.5, 0.4774], ["Ga", 0.1667, 0.8333, 0.4774], ["Ga", 0.0, 0.0, 0.4774], ["Ga", 0.1667, 0.3333, 0.4774], ["Ga", 0.3333, 0.6667, 0.4774], ["Ga", 0.3333, 0.1667, 0.4774], ["Ga", 0.5, 0.5, 0.4774], ["Ga", 0.6667, 0.8333, 0.4774], ["Ga", 0.5, 0.0, 0.4774], ["Ga", 0.6667, 0.3333, 0.4774], ["Ga", 0.8333, 0.6667, 0.4774], ["Ga", 0.8333, 0.1667, 0.4774], ["N", 0.1667, 0.6667, 0.464], ["N", 0.3333, 1.0, 0.464], ["N", 0.1667, 0.1667, 0.464], ["N", 0.3333, 0.5, 0.464], ["N", 0.5, 0.8333, 0.464], ["N", 0.5, 0.3333, 0.464], ["N", 0.6667, 0.6667, 0.464], ["N", 0.8333, 1.0, 0.464], ["N", 0.6667, 0.1667, 0.464], ["N", 0.8333, 0.5, 0.464], ["N", 0.0, 0.8333, 0.464], ["N", 1.0, 0.3333, 0.464], ["Ga", 0.1667, 0.6667, 0.4232], ["Ga", 0.3333, 1.0, 0.4232], ["Ga", 0.1667, 0.1667, 0.4232], ["Ga", 0.3333, 0.5, 0.4232], ["Ga", 0.5, 0.8333, 0.4232], ["Ga", 0.5, 0.3333, 0.4232], ["Ga", 0.6667, 0.6667, 0.4232], ["Ga", 0.8333, 1.0, 0.4232], ["Ga", 0.6667, 0.1667, 0.4232], ["Ga", 0.8333, 0.5, 0.4232], ["Ga", 0.0, 0.8333, 0.4232], ["Ga", 1.0, 0.3333, 0.4232], ["N", 0.0, 0.5, 0.4098], ["N", 0.1667, 0.8333, 0.4098], ["N", 0.0, 0.0, 0.4098], ["N", 0.1667, 0.3333, 0.4098], ["N", 0.3333, 0.6667, 0.4098], ["N", 0.3333, 0.1667, 0.4098], ["N", 0.5, 0.5, 0.4098], ["N", 0.6667, 0.8333, 0.4098], ["N", 0.5, 0.0, 0.4098], ["N", 0.6667, 0.3333, 0.4098], ["N", 0.8333, 0.6667, 0.4098], ["N", 0.8333, 0.1667, 0.4098], ["Ga", 0.0, 0.5, 0.3689], ["Ga", 0.1667, 0.8333, 0.3689], ["Ga", 0.0, 0.0, 0.3689], ["Ga", 0.1667, 0.3333, 0.3689], ["Ga", 0.3333, 0.6667, 0.3689], ["Ga", 0.3333, 0.1667, 0.3689], ["Ga", 0.5, 0.5, 0.3689], ["Ga", 0.6667, 0.8333, 0.3689], ["Ga", 0.5, 0.0, 0.3689], ["Ga", 0.6667, 0.3333, 0.3689], ["Ga", 0.8333, 0.6667, 0.3689], ["Ga", 0.8333, 0.1667, 0.3689], ["N", 0.1667, 0.6667, 0.3556], ["N", 0.3333, 1.0, 0.3556], ["N", 0.1667, 0.1667, 0.3556], ["N", 0.3333, 0.5, 0.3556], ["N", 0.5, 0.8333, 0.3556], ["N", 0.5, 0.3333, 0.3556], ["N", 0.6667, 0.6667, 0.3556], ["N", 0.8333, 1.0, 0.3556], ["N", 0.6667, 0.1667, 0.3556], ["N", 0.8333, 0.5, 0.3556], ["N", 0.0, 0.8333, 0.3556], ["N", 1.0, 0.3333, 0.3556], ["H", 0.3333, 1.0, 0.3343], ["H", 0.1667, 0.1667, 0.3343], ["H", 0.3333, 0.5, 0.3343], ["H", 0.5, 0.8333, 0.3343], ["H", 0.6667, 0.6667, 0.3343], ["H", 0.6667, 0.1667, 0.3343], ["H", 0.8333, 0.5, 0.3343], ["H", 0.0, 0.8333, 0.3343], ["H", 1.0, 0.3333, 0.3343], ["Ga", 0.9978, 0.4986, 0.9991], ["Ga", 0.1636, 0.827, 0.0005], ["Ga", 0.9965, 0.0032, 0.9964], ["Ga", 0.1549, 0.3127, 0.999], ["Ga", 0.3378, 0.6683, 0.9989], ["Ga", 0.3265, 0.1573, 0.0014], ["Ga", 0.4918, 0.4979, 0.9985], ["Ga", 0.6705, 0.8428, 0.0009], ["Ga", 0.4981, 0.9961, 0.0026], ["Ga", 0.6658, 0.3355, 0.0042], ["Ga", 0.8382, 0.6952, 0.9989], ["Ga", 0.83, 0.1641, 0.997], ["N", 0.1662, 0.6601, 0.0128], ["N", 0.3314, 0.994, 0.0141], ["N", 0.1689, 0.1604, 0.0158], ["N", 0.3226, 0.4924, 0.0117], ["N", 0.4974, 0.8319, 0.0159], ["N", 0.4965, 0.3307, 0.0124], ["N", 0.6597, 0.6668, 0.0123], ["N", 0.8388, 0.0083, 0.0138], ["N", 0.665, 0.1676, 0.0129], ["N", 0.8325, 0.51, 0.0105], ["N", 0.0083, 0.8408, 0.0147], ["N", 0.9967, 0.3326, 0.0121], ["Ga", 0.1675, 0.6659, 0.0536], ["Ga", 0.3322, 0.9987, 0.0545], ["Ga", 0.166, 0.1652, 0.0549], ["Ga", 0.3307, 0.4987, 0.0529], ["Ga", 0.4994, 0.8324, 0.0552], ["Ga", 0.4979, 0.333, 0.0542], ["Ga", 0.6655, 0.6668, 0.0535], ["Ga", 0.8357, 0.0019, 0.0538], ["Ga", 0.6673, 0.1655, 0.0544], ["Ga", 0.8351, 0.5036, 0.0537], ["Ga", 0.0019, 0.8359, 0.0543], ["Ga", 0.0001, 0.3331, 0.0532], ["N", 0.0, 0.5, 0.0676], ["N", 0.1667, 0.8333, 0.0676], ["N", 0.0, 0.0, 0.0676], ["N", 0.1667, 0.3333, 0.0676], ["N", 0.3333, 0.6667, 0.0676], ["N", 0.3333, 0.1667, 0.0676], ["N", 0.5, 0.5, 0.0676], ["N", 0.6667, 0.8333, 0.0676], ["N", 0.5, 0.0, 0.0676], ["N", 0.6667, 0.3333, 0.0676], ["N", 0.8333, 0.6667, 0.0676], ["N", 0.8333, 0.1667, 0.0676], ["Ga", 0.0, 0.5, 0.1085], ["Ga", 0.1667, 0.8333, 0.1085], ["Ga", 0.0, 0.0, 0.1085], ["Ga", 0.1667, 0.3333, 0.1085], ["Ga", 0.3333, 0.6667, 0.1085], ["Ga", 0.3333, 0.1667, 0.1085], ["Ga", 0.5, 0.5, 0.1085], ["Ga", 0.6667, 0.8333, 0.1085], ["Ga", 0.5, 0.0, 0.1085], ["Ga", 0.6667, 0.3333, 0.1085], ["Ga", 0.8333, 0.6667, 0.1085], ["Ga", 0.8333, 0.1667, 0.1085], ["N", 0.1667, 0.6667, 0.1218], ["N", 0.3333, 1.0, 0.1218], ["N", 0.1667, 0.1667, 0.1218], ["N", 0.3333, 0.5, 0.1218], ["N", 0.5, 0.8333, 0.1218], ["N", 0.5, 0.3333, 0.1218], ["N", 0.6667, 0.6667, 0.1218], ["N", 0.8333, 1.0, 0.1218], ["N", 0.6667, 0.1667, 0.1218], ["N", 0.8333, 0.5, 0.1218], ["N", 0.0, 0.8333, 0.1218], ["N", 1.0, 0.3333, 0.1218], ["Ga", 0.1667, 0.6667, 0.1627], ["Ga", 0.3333, 1.0, 0.1627], ["Ga", 0.1667, 0.1667, 0.1627], ["Ga", 0.3333, 0.5, 0.1627], ["Ga", 0.5, 0.8333, 0.1627], ["Ga", 0.5, 0.3333, 0.1627], ["Ga", 0.6667, 0.6667, 0.1627], ["Ga", 0.8333, 1.0, 0.1627], ["Ga", 0.6667, 0.1667, 0.1627], ["Ga", 0.8333, 0.5, 0.1627], ["Ga", 0.0, 0.8333, 0.1627], ["Ga", 1.0, 0.3333, 0.1627], ["N", 0.0, 0.5, 0.1761], ["N", 0.1667, 0.8333, 0.1761], ["N", 0.0, 0.0, 0.1761], ["N", 0.1667, 0.3333, 0.1761], ["N", 0.3333, 0.6667, 0.1761], ["N", 0.3333, 0.1667, 0.1761], ["N", 0.5, 0.5, 0.1761], ["N", 0.6667, 0.8333, 0.1761], ["N", 0.5, 0.0, 0.1761], ["N", 0.6667, 0.3333, 0.1761], ["N", 0.8333, 0.6667, 0.1761], ["N", 0.8333, 0.1667, 0.1761], ["Ga", 0.0, 0.5, 0.2169], ["Ga", 0.1667, 0.8333, 0.2169], ["Ga", 0.0, 0.0, 0.2169], ["Ga", 0.1667, 0.3333, 0.2169], ["Ga", 0.3333, 0.6667, 0.2169], ["Ga", 0.3333, 0.1667, 0.2169], ["Ga", 0.5, 0.5, 0.2169], ["Ga", 0.6667, 0.8333, 0.2169], ["Ga", 0.5, 0.0, 0.2169], ["Ga", 0.6667, 0.3333, 0.2169], ["Ga", 0.8333, 0.6667, 0.2169], ["Ga", 0.8333, 0.1667, 0.2169], ["N", 0.1667, 0.6667, 0.2303], ["N", 0.3333, 1.0, 0.2303], ["N", 0.1667, 0.1667, 0.2303], ["N", 0.3333, 0.5, 0.2303], ["N", 0.5, 0.8333, 0.2303], ["N", 0.5, 0.3333, 0.2303], ["N", 0.6667, 0.6667, 0.2303], ["N", 0.8333, 1.0, 0.2303], ["N", 0.6667, 0.1667, 0.2303], ["N", 0.8333, 0.5, 0.2303], ["N", 0.0, 0.8333, 0.2303], ["N", 1.0, 0.3333, 0.2303], ["H", 0.3333, 1.0, 0.2516], ["H", 0.1667, 0.1667, 0.2516], ["H", 0.3333, 0.5, 0.2516], ["H", 0.5, 0.8333, 0.2516], ["H", 0.6667, 0.6667, 0.2516], ["H", 0.6667, 0.1667, 0.2516], ["H", 0.8333, 0.5, 0.2516], ["H", 0.0, 0.8333, 0.2516], ["H", 1.0, 0.3333, 0.2516], ["O", 0.9055, 0.4323, 0.8134], ["O", 0.6365, 0.5254, 0.6715], ["O", 0.7548, 0.0734, 0.7942], ["O", 0.4236, 0.6887, 0.8503], ["Si", 0.7075, 0.9212, 0.9029], ["O", 0.3884, 0.3131, 0.6603], ["Si", 0.0198, 0.3229, 0.6355], ["O", 0.3299, 0.0067, 0.9144], ["O", 0.4719, 0.573, 0.9108], ["O", 0.7907, 0.5863, 0.625], ["Al", 0.6385, 0.6135, 0.9005], ["O", 0.4282, 0.9836, 0.7165], ["O", 0.8303, 0.2776, 0.8606], ["O", 0.6597, 0.9331, 0.6192], ["Al", 0.9225, 0.2188, 0.8792], ["Si", 0.0463, 0.091, 0.7389], ["Si", 0.7267, 0.5819, 0.8407], ["O", 0.3639, 0.7372, 0.7456], ["Si", 0.159, 0.5052, 0.9147], ["O", 0.327, 0.5322, 0.6687], ["O", 0.3994, 0.7268, 0.9629], ["O", 0.3062, 0.4496, 0.8356], ["Al", 0.5533, 0.0581, 0.8045], ["O", 0.0609, 0.3234, 0.8056], ["O", 0.2956, 0.2932, 0.9247], ["Al", 0.5894, 0.1354, 0.7074], ["O", 0.8688, 0.8848, 0.8027], ["Al", 0.9047, 0.8389, 0.9345], ["O", 0.047, 0.9938, 0.9269], ["O", 0.9518, 0.0989, 0.7647], ["O", 0.6496, 0.8356, 0.7599], ["O", 0.66, 0.9376, 0.9704], ["Al", 0.469, 0.5916, 0.8203], ["O", 0.8007, 0.0085, 0.6688], ["O", 0.4587, 0.3843, 0.7141], ["O", 0.2926, 0.046, 0.8591], ["O", 0.5428, 0.9284, 0.8266], ["O", 0.6302, 0.4599, 0.9113], ["O", 0.5358, 0.2303, 0.9415], ["O", 0.0043, 0.3567, 0.9151], ["O", 0.0134, 0.1482, 0.7109], ["Si", 0.4935, 0.7891, 0.7693], ["Si", 0.9571, 0.806, 0.8053], ["O", 0.6008, 0.5574, 0.8197], ["O", 0.1017, 0.5597, 0.7177], ["Si", 0.5118, 0.8639, 0.8561], ["O", 0.226, 0.1724, 0.8199], ["O", 0.4519, 0.072, 0.622], ["O", 0.2283, 0.0965, 0.618], ["O", 0.8322, 0.0791, 0.9026], ["Al", 0.2025, 0.5656, 0.7463], ["O", 0.1322, 0.566, 0.7792], ["Al", 0.317, 0.3433, 0.735], ["O", 0.1823, 0.3633, 0.6239], ["O", 0.9666, 0.4981, 0.9574], ["O", 0.1353, 0.7781, 0.9638], ["O", 0.0771, 0.1784, 0.9692], ["Si", 0.3982, 0.0783, 0.9436], ["Si", 0.687, 0.8872, 0.6504], ["O", 0.5743, 0.2672, 0.6822], ["O", 0.2951, 0.7577, 0.6719], ["O", 0.9326, 0.5478, 0.6737], ["O", 0.6465, 0.8766, 0.8719], ["Si", 0.7879, 0.303, 0.7358], ["Si", 0.0653, 0.482, 0.8069], ["Al", 0.5689, 0.1756, 0.6506], ["Al", 0.165, 0.147, 0.9411], ["Al", 0.9096, 0.215, 0.7835], ["O", 0.2676, 0.4551, 0.7444], ["O", 0.8668, 0.8342, 0.9713], ["Al", 0.3401, 0.424, 0.6456], ["O", 0.2241, 0.5182, 0.8847], ["O", 0.3545, 0.675, 0.6239], ["O", 0.9883, 0.9263, 0.7372], ["O", 0.1963, 0.8776, 0.7495], ["O", 0.6219, 0.2163, 0.7404], ["Al", 0.3571, 0.8999, 0.7485], ["O", 0.7719, 0.3369, 0.9177], ["O", 0.9249, 0.1821, 0.6182], ["O", 0.5568, 0.043, 0.6717], ["O", 0.1149, 0.9028, 0.8169], ["O", 0.0653, 0.2399, 0.8617], ["Al", 0.793, 0.9477, 0.7805], ["Si", 0.8854, 0.3426, 0.9384], ["Si", 0.6683, 0.6063, 0.6425], ["O", 0.9572, 0.7396, 0.7746], ["O", 0.2438, 0.4848, 0.9397], ["O", 0.3876, 0.0546, 0.8077], ["Si", 0.3779, 0.457, 0.9334], ["O", 0.4866, 0.9376, 0.7742], ["Si", 0.2777, 0.9982, 0.634], ["O", 0.8262, 0.4491, 0.7216], ["O", 0.7246, 0.4389, 0.8494], ["O", 0.7049, 0.6525, 0.868], ["O", 0.9195, 0.6879, 0.93], ["Si", 0.2651, 0.5529, 0.853], ["O", 0.8305, 0.2284, 0.9619], ["O", 0.2871, 0.1003, 0.963], ["O", 0.991, 0.3033, 0.6674], ["O", 0.1318, 0.6356, 0.9183], ["O", 0.514, 0.5247, 0.6248], ["O", 0.4279, 0.9179, 0.8754], ["O", 0.6998, 0.3173, 0.6295], ["Si", 0.777, 0.3385, 0.8356], ["O", 0.1887, 0.8417, 0.622], ["Si", 0.041, 0.6636, 0.9412], ["O", 0.5405, 0.7825, 0.6651], ["Si", 0.6162, 0.3118, 0.9121], ["O", 0.4665, 0.4769, 0.9617], ["Al", 0.856, 0.4771, 0.6434], ["O", 0.8787, 0.6787, 0.827], ["O", 0.4557, 0.9845, 0.9613], ["O", 0.6592, 0.2262, 0.8162], ["Si", 0.5095, 0.3727, 0.6842], ["Si", 0.3958, 0.0439, 0.882], ["O", 0.2122, 0.1746, 0.7444], ["O", 0.536, 0.1974, 0.8874], ["O", 0.778, 0.1962, 0.7078], ["O", 0.7478, 0.8028, 0.9153], ["Al", 0.3758, 0.9258, 0.6827], ["Al", 0.8949, 0.1565, 0.6897], ["O", 0.7393, 0.773, 0.6405], ["Si", 0.2596, 0.0466, 0.8246], ["O", 0.4402, 0.6718, 0.7929], ["Al", 0.1556, 0.2696, 0.8312], ["O", 0.2971, 0.0121, 0.6666], ["O", 0.8983, 0.3179, 0.7582], ["Si", 0.3741, 0.687, 0.6579], ["O", 0.1519, 0.5664, 0.835], ["O", 0.9849, 0.4498, 0.6234], ["Si", 0.0322, 0.8115, 0.7454], ["O", 0.5691, 0.8991, 0.9204], ["Si", 0.5192, 0.8753, 0.9519], ["Si", 0.9693, 0.5695, 0.7074], ["O", 0.9817, 0.7142, 0.7176]]}, "definitions": "The barrier for holes is the channel's valence edge less the insulator's, and that for electrons is the insulator's conduction edge less the channel's. By our own rule, the glass's valence edge passes over one filled level for every 20 anions, which in oxides usually puts it 0.2 to 0.7 eV under the highest, and with nitrogen can put it further. Its conduction edge passes over up to as many empty levels that are spread over fewer than ten atoms.", "notes_on_the_results": {"known_limit": "Against 12 measured cases on GaN and SiC, ten of this method's conduction edges were within about 0.8 eV, as often high as low. MgO's was about 3 eV too low, and that of an oxide of Al and Ti 1.5 eV too high. So a change in the barrier for electrons between insulators was no better than predicting none. "}, "run_times": ["r²SCAN and HSE06 on the channel's crystal (4 atoms): 11 s on 16 vCPUs (Intel Xeon).", "melt, quench and vibrations of the glass with PET-MAD, 6 runs (112 atoms): 2,626 to 3,510 s each on 4 vCPUs (AMD EPYC).", "r²SCAN relaxation of the glass in the DFT code, 6 runs (112 atoms): 91 to 248 s each on 16 vCPUs (AMD EPYC, Intel Xeon).", "levels of the glass in the DFT code, once with HSE06 and twice with dielectric-dependent PBE0, 6 runs (112 atoms): 170 to 353 s each on 16 vCPUs (AMD EPYC, Intel Xeon).", "melt and quench of the insulator on the channel with PET-MAD, 10 runs (303 atoms): 1,277 to 1,824 s each on 16 vCPUs (AMD EPYC).", "r²SCAN relaxation of the stack in the DFT code, 10 runs (393 atoms): 343 to 1,706 s each on 16 vCPUs (AMD EPYC, Intel Xeon)."]}